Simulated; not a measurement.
{"formula": "C11H16O5", "space_group": "P-1", "property": "spin–orbit splittings at the band edges", "method": {"name": "r²SCAN with spin–orbit coupling", "program": "dft", "known_error": "In our tests on 11 semiconductors with no atom heavier than tellurium, r²SCAN's split-off energies were typically 5% under the measured ones (in Carrier and Wei, arXiv:cond-mat/0403409), while its gaps are usually too narrow, and its spin splittings have had only one test against measurement (Sakano et al., arXiv:1205.3005)."}, "notes": ["The bands, and so the gap, were made self-consistent with spin–orbit coupling, with no atom moved.", "The crystal has an inversion, which with time reversal keeps every level twofold, so no band's spins are split.", "Coordinates of k are in the reciprocal axes of the conventional cell.", "The remaining notes are on the crystal's structure and ground state.", "In a crystal of molecules, the gap in r²SCAN+rVV10 was typically 35 to 45% narrower than by G₀W₀ in our tests."], "structure": {"cell": {"a": 6.774, "b": 8.932, "c": 9.501, "alpha": 98.08, "beta": 104.15, "gamma": 104.46}, "sites": [["C", "2i", 0.0064, 0.2876, 0.1532], ["C", "2i", 0.0569, 0.697, 0.0085], ["C", "2i", 0.1034, 0.2623, 0.9174], ["C", "2i", 0.111, 0.8125, 0.6363], ["C", "2i", 0.1547, 0.3565, 0.8032], ["C", "2i", 0.1805, 0.7993, 0.7976], ["C", "2i", 0.19, 0.2145, 0.1653], ["C", "2i", 0.2871, 0.9022, 0.5831], ["C", "2i", 0.2925, 0.2695, 0.0476], ["C", "2i", 0.2921, 0.2873, 0.7244], ["C", "2i", 0.3798, 0.3834, 0.6253], ["H", "2i", 0.0162, 0.1308, 0.3848], ["H", "2i", 0.0071, 0.3546, 0.7233], ["H", "2i", 0.0252, 0.1372, 0.8599], ["H", "2i", 0.0449, 0.6943, 0.563], ["H", "2i", 0.0705, 0.4107, 0.2173], ["H", "2i", 0.1264, 0.0851, 0.1374], ["H", "2i", 0.2004, 0.1695, 0.6557], ["H", "2i", 0.2388, 0.4795, 0.8599], ["H", "2i", 0.255, 0.9181, 0.8692], ["H", "2i", 0.3017, 0.7376, 0.8119], ["H", "2i", 0.3031, 0.2464, 0.2758], ["H", "2i", 0.345, 0.9754, 0.4114], ["H", "2i", 0.3912, 0.1981, 0.018], ["H", "2i", 0.394, 0.3925, 0.0878], ["H", "2i", 0.4294, 0.2709, 0.8024], ["H", "2i", 0.4333, 0.6037, 0.4987], ["O", "2i", 0.2117, 0.6598, 0.0685], ["O", "2i", 0.2202, 0.9256, 0.4479], ["O", "2i", 0.3342, 0.5045, 0.6005], ["O", "2i", 0.4747, 0.9487, 0.6582], ["O", "2i", 0.5097, 0.3266, 0.5669]], "relaxed_in": "r²SCAN+rVV10", "starting_structure": "a measured one from the Crystallography Open Database"}, "values": {"r²SCAN_gap_without_the_coupling_eV": 3.8, "r²SCAN_gap_with_the_coupling_eV": 3.8, "valence_top_at": "zone-boundary point k = (0.5, 0, 0)", "conduction_bottom_at": "zone-boundary point k = (0.5, 0, −0.5)", "valence_spin_splitting_meV": 0, "valence_spin_splitting_coefficient_α_eV_Å": 0, "conduction_spin_splitting_meV": 0, "conduction_spin_splitting_coefficient_α_eV_Å": 0}, "ground_state": {"method": "r²SCAN+rVV10", "program": "dft", "energy_above_hull_meV_per_atom": 122, "magnetic_order": "none"}, "notes_on_the_results": {"notes": ["Without the coupling, neither edge is a threefold level that lies clear of the other bands, so no split-off energy is given.", "The remaining notes are on the crystal's structure and ground state.", "Its volume ends 10% smaller than in the measured structure from which it began. The calculation leaves out thermal and zero-point expansion."]}, "run_times": {"this_property": ["r²SCAN single point, 2 runs (64 atoms): 6 s (24 k-points) and 16 s (90 k-points) on 16 vCPUs (AMD EPYC).", "r²SCAN single point with band energies, 3 runs (64 atoms, 24 k-points): from 11 s (bands at 45 k-points) to 15 s (bands at 78 k-points) on 16 vCPUs, summing to 38 s.", "r²SCAN+SOC single point with band energies (64 atoms, 24 k-points, with a search for the band edges over many further k-points): 21 s on 16 vCPUs (AMD EPYC).", "Together these used 22 vCPU-minutes."]}}